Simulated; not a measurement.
{"formula": "Ba2CuSi2O7", "space_group": "C2/c", "property": "Bader charges", "method": {"name": "r²SCAN, with Bader's analysis of the density", "program": "our DFT code", "known_error": "In our tests on over 100 crystals, our DFT code's and VASP's mean charges of an element differed by 0.01 e in the median, and by about 0.3 e at most, in perchlorates, where our DFT code's match a calculation with all the electrons."}, "notes": ["Sites are numbered by element in the order of the structure's list, and are given only where an element's atoms differ by 0.05 e or more.", "A Bader charge is not an oxidation state: in a salt it's usually smaller, and in an alloy it also counts how the atoms share the space.", "Our own script averages the atoms' charges, and gives any maximum of the density on a bond between two like atoms of a non-metal or metalloid to those atoms.", "The remaining notes are on the crystal's structure and ground state.", "A real form can lie above another if it is made at high pressure or temperature. DFT can also misrank two forms, as r²SCAN puts rutile above anatase, and hcp Co above bcc.", "r²SCAN can choose the wrong magnetic order, or give one to a crystal that really has none."], "caution": "The crystal's structure or ground state is in some doubt; see the notes after the results.", "structure": {"cell": {"a": 8.64, "b": 10.428, "c": 8.48, "beta": 109.4}, "sites": [["Ba", "8f", 0.23, 0.0433, 0.4692], ["Cu", "4e", 0, 0.7419, 0.25], ["Si", "8f", 0.1155, 0.2679, 0.1421], ["O", "4e", 0, 0.3258, 0.25], ["O", "8f", 0.0494, 0.3432, 0.9648], ["O", "8f", 0.1006, 0.1147, 0.1317], ["O", "8f", 0.2026, 0.1807, 0.7486]], "relaxed_in": "r²SCAN", "starting_structure": "a calculated one from the Materials Project"}, "values": {"mean_charges_e": {"Ba": 1.65, "Cu": 1.21, "Si": 3.3, "O": -1.59}, "charges_of_unlike_sites_e": {"O1": -1.7, "O2": -1.54, "O3": -1.62, "O4": -1.54}, "mean_basin_volumes_Å3": {"Ba": 25.1, "Cu": 11.8, "Si": 2.8, "O": 16.1}}, "ground_state": {"method": "r²SCAN", "program": "our DFT code", "energy_above_hull_meV_per_atom": 34, "magnetic_order": "antiferromagnetic"}, "notes_on_the_results": {"notes": ["The remaining notes are on the crystal's structure and ground state.", "Another structure of this formula, a measured one (COD 9014399) in space group P-42_1m, lies 10 meV per atom below the crystal.", "Without a U, the gap in r²SCAN of a compound with moments on an open d shell can be several times too narrow."]}, "run_times": {"this_property": ["Our DFT code, r²SCAN single point with Bader charges (24 atoms, 120 k-points, spin-polarised): 61 s on 16 vCPUs (AMD EPYC)."]}}